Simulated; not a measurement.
{"formula": "NaNi(SO4)F·2H2O", "space_group": "P2_1/m", "property": "Bader charges", "method": {"name": "r²SCAN+U (U = 2.4 eV on Ni), with Bader's analysis of the density", "program": "our DFT code", "known_error": "In our tests on over 100 crystals, our DFT code's and VASP's mean charges of an element differed by 0.01 e in the median, and by about 0.3 e at most, in perchlorates, where our DFT code's match a calculation with all the electrons."}, "notes": ["Sites are numbered by element in the order of the structure's list, and are given only where an element's atoms differ by 0.05 e or more.", "A Bader charge is not an oxidation state: in a salt it's usually smaller, and in an alloy it also counts how the atoms share the space.", "Our own script averages the atoms' charges, and gives any maximum of the density on a bond between two like atoms of a non-metal or metalloid to those atoms.", "The remaining notes are on the crystal's structure and ground state.", "In our tests on oxides of divalent Mn or Ni, the gap in r²SCAN with a U was mostly too narrow, by up to 1.8 eV.", "r²SCAN+U can choose the wrong magnetic order, or give one to a crystal that really has none."], "values": {"mean_charges_e": {"Na": 0.91, "Ni": 1.44, "H": 0.64, "S": 4.06, "O": -1.36, "F": -0.79}, "charges_of_unlike_sites_e": {"O1": -1.44, "O2": -1.42, "O3": -1.42, "O4": -1.23}, "mean_basin_volumes_Å3": {"Na": 8.6, "Ni": 8.8, "H": 1.7, "S": 3.5, "O": 15.3, "F": 13.8}}, "structure": {"cell": {"a": 5.662, "b": 7.239, "c": 7.125, "beta": 114.01}, "sites": [["Na", "2e", 0.3818, 0.25, 0.8109], ["Ni", "2a", 0, 0, 0], ["H", "4f", 0.2922, 0.5915, 0.375], ["H", "4f", 0.42, 0.0722, 0.3058], ["S", "2e", 0.8546, 0.25, 0.304], ["O", "2e", 0.1214, 0.25, 0.4551], ["O", "2e", 0.6715, 0.25, 0.4089], ["O", "4f", 0.2062, 0.5827, 0.8296], ["O", "4f", 0.3288, 0.5454, 0.2609], ["F", "2e", 0.1352, 0.25, 0.9867]], "relaxed_in": "r²SCAN+U (U = 2.4 eV on Ni)", "starting_structure": "a calculated one from the Materials Project"}, "ground_state": {"method": "r²SCAN+U", "program": "our DFT code", "energy_above_hull_meV_per_atom": 0, "magnetic_order": "antiferromagnetic"}, "run_times": {"this_property": ["Our DFT code, r²SCAN+U single point with Bader charges (28 atoms, 168 k-points, spin-polarised): 69 s on 16 vCPUs (AMD EPYC)."]}}